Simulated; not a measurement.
{"formula": "TmBi2O4Br", "space_group": "P4/mmm", "property": "relaxed structure and formation energy", "method": {"name": "r²SCAN", "program": "our DFT code", "known_error": "On compounds of trivalent lanthanides with 4f in the core in our tests, it missed measured volumes by 1.5% and five formation enthalpies by 0.1 eV per atom on average. Its competing phases and elements may have used one too. Put on one zero, their energies agreed within 0.13 meV per atom in nine of ten, but about one magnetic run in fifty ended in another state."}, "notes": ["A learned potential took the relaxation's first steps, and DFT finished it. No distortion of lower symmetry was looked for, except any that an order of spins or orbitals brings, so the crystal may be unstable against one.", "The values with spin–orbit coupling rest on a further run, with no atom moved. All the others leave it out. In our tests on four compounds of Pb, formation energies lay 0.12 eV per atom below measured enthalpies on average without the coupling, and 0.03 below with it.", "The hull is built from a list of measured and predicted phases of these elements, in the same method. Most of those were relaxed by a learned potential and then loosely by DFT, which in a few left the potential's cell as it was.", "Our list of phases has no other structure of this formula, so none was compared.", "Tm is calculated as trivalent, with its 4f electrons held in the core, so their moment and levels are left out. Its PAW file is pslibrary's, regenerated with an added f projector that was set by agreement with VASP.", "The gap in r²SCAN is typically 20 to 30% too narrow, by our tests.", "With spin–orbit coupling a gap in r²SCAN is usually too narrow, so it needn't be nearer the real one than the gap without.", "Its values with spin–orbit coupling are our DFT code's without it, plus the changes that VASP finds in r²SCAN, since our DFT code can't add it with our PAW files that hold 4f electrons in the core."], "structure": {"cell": {"a": 3.848, "c": 9.235}, "sites": [["Tm", "1a", 0, 0, 0], ["Bi", "2h", 0.5, 0.5, 0.2661], ["O", "4i", 0, 0.5, 0.1452], ["Br", "1b", 0, 0, 0.5]], "relaxed_in": "r²SCAN", "before_relaxation": {"source": "a measured one from the Crystallography Open Database", "space_group": "P4/mmm", "cell": {"a": 3.853, "c": 9.137}, "sites": [["Tm", "1a", 0, 0, 0], ["Bi", "2h", 0.5, 0.5, 0.2718], ["O", "4i", 0, 0.5, 0.147], ["Br", "1b", 0, 0, 0.5]]}}, "values": {"formation_energy_eV_per_atom": -2.203, "energy_above_hull_meV_per_atom": 0, "band_gap_eV": 1.88, "gap_is_direct": false, "least_direct_gap_eV": 2.26, "density_g_per_cm3": 8.87, "volume_Å3_per_atom": 17.09, "magnetic_order_without_4f_moments": "none", "formation_energy_with_spin_orbit_eV_per_atom": -2.11, "band_gap_with_spin_orbit_eV": 1.7, "least_direct_gap_with_spin_orbit_eV": 2.09, "dimensions_of_bonding": 3, "is_polar": false, "nearest_neighbours_Å": {"Bi–O": 2.22, "Tm–O": 2.35, "Bi–Br": 3.47}, "neighbours": {"Tm": "8 O at 2.35 Å [TmO₈ cube]", "Bi": "4 O at 2.22 Å and 4 Br at 3.47 Å", "O": "2 Bi at 2.22 Å and 2 Tm at 2.35 Å", "Br": "8 Bi at 3.47 Å"}, "shortest_distances_of_other_pairs_Å": {"Tm–Bi": 3.67, "Tm–Tm": 3.85, "Bi–Bi": 3.85}, "lowest_mixture_of_other_formulas": [{"formula": "Bi4O5Br2", "space_group": "P2_1", "share_of_atoms": 0.688, "formation_energy_eV_per_atom": -1.297, "structure_is_from": "the Materials Project"}, {"formula": "Tm2O3", "space_group": "Ia-3", "share_of_atoms": 0.312, "formation_energy_eV_per_atom": -4.005, "structure_is_from": "the Materials Project"}], "energy_above_that_mixture_meV_per_atom": -59}, "measured": ["Measured at an unlisted temperature: a = 3.853 Å and c = 9.137 Å (Schmidt et al., Zeitschrift für anorganische und allgemeine Chemie 626, 125, 2000; COD 1526527). The relaxed volume is 0.8% larger. In the measured cell, the relaxed fractional coordinates put every atom within 0.06 Å of its measured place.", "Measured: volume 16.95 Å³/atom (diffraction)."], "notes_on_the_results": {"notes": ["The formation energy is relative to hcp Tm (with weak ferromagnetic 5d moments in r²SCAN; another order or stacking of that metal may lie slightly lower), rhombohedral Bi, O₂ molecules and solid Br₂.", "The relaxed crystal is itself among the listed phases, one from the Materials Project, and the Materials Project or the COD lists a sample in its space group.", "Formation energies here have false steps from one lanthanide to the next. In our tests against measurement, and relative to La₂O₃, the sesquioxides in plain r²SCAN are bound too weakly by 0.4 eV for each Pr, 0.25 for Nd and 0.1 for Sm, and too strongly for Tb to Tm. The steps are smaller in alloys. The energy above the hull mostly cancels these steps. These calculations overstate the lanthanides' contraction. In our r²SCAN tests against measured cells, insulators' volumes were typically 2% too large with Pr or Nd and 1 to 2% too small with Dy to Tm, against 0.5% too large with Y, La or Lu.", "No moments survive from a start with parallel spins.", "The band gap is indirect, from R to Γ. The least direct gap lies at Γ.", "In VASP's r²SCAN, the gap with spin–orbit coupling is 1.68 eV, against 1.87 eV without it. Its band edges weren't searched for again with spin–orbit coupling, so its gap with that may be too wide."]}, "run_times": {"relaxation_and_ground_state": ["Our DFT code, r²SCAN single point (8 atoms, 72 k-points, spin-polarised): 5 s on 4 vCPUs (AMD EPYC).", "Our DFT code, r²SCAN relaxation, 2 runs (8 atoms): 10 s (72 k-points, 5 steps) and 14 s (294 k-points, 2 steps) on 4 vCPUs (AMD EPYC).", "Our DFT code, r²SCAN single point with band energies, 2 runs (8 atoms, 72 k-points): 7 s (bands at 64 k-points) and 7 s (bands at 14 k-points) on 4 vCPUs (AMD EPYC)."]}}